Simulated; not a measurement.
{"formula": "K3Ca2PdO6", "space_group": "C2/m", "property": "plasma frequency and Fermi velocity", "method": {"name": "r²SCAN", "program": "The DFT code and BoltzTraP2 26.3.1", "known_error": "In our tests on 28 metals, its plasma frequencies missed the measured ones by 13% in the median and were mostly too high, most of all in the magnets Fe and FeSn, at 1.7 and 2.6 times the measured."}, "notes": ["BoltzTraP2 interpolated the bands from 880 irreducible k-points. The sums over the Fermi surface are at 300 K, without spin–orbit coupling. The plasma frequency is Drude's, unscreened. All electrons are taken to have one mean free path λ, which isn't calculated. Correlations that make electrons heavier are left out.", "These are the figures of the magnetic order that is given, and can change much with that order.", "The remaining notes are on the crystal's structure and ground state.", "Without a U, r²SCAN can turn an insulating oxide or halide with moments into a metal.", "r²SCAN can give a metal moments that are too large, or that the real one lacks, and can choose the wrong order."], "structure": {"cell": {"a": 5.798, "b": 10.025, "c": 6.365, "beta": 107.82}, "sites": [["K", "2a", 0, 0, 0], ["K", "4g", 0, 0.3321, 0], ["Ca", "4h", 0, 0.1664, 0.5], ["Pd", "2d", 0, 0.5, 0.5], ["O", "4i", 0.2694, 0, 0.6878], ["O", "8j", 0.2092, 0.3534, 0.687]], "relaxed_in": "r²SCAN", "starting_structure": "a calculated one from the Alexandria database"}, "values": {"plasma_frequency_eV": 0.89, "rms_fermi_velocity_1e5_m_per_s": 0.83, "resistivity_times_mean_free_path_1e-16_ohm_m2": 54.7, "lowest_plasma_frequency_eV": 0.77, "highest_plasma_frequency_eV": 0.98, "resistivity_times_mean_free_path_along_best_axis_1e-16_ohm_m2": 45.9, "resistivity_times_mean_free_path_along_worst_axis_1e-16_ohm_m2": 72.7, "spin_polarisation_of_current_percent": -100}, "ground_state": {"method": "r²SCAN", "program": "dft", "energy_above_hull_meV_per_atom": 50, "magnetic_order": "ferromagnetic"}, "notes_on_the_results": {"notes": ["The plasma frequency is 0.98 eV at 4° from the normal to the bc plane, 0.90 at 4° from c and 0.77 along b, with a root mean square of 0.89.", "The resistivity times λ is 45.9 × 10⁻¹⁶ Ω m² at 18° from the normal to the bc plane, 51.7 at 18° from c and 72.7 along b, with a harmonic mean of 54.7.", "The mean plasma frequency is 0.01 eV for the majority spin and 0.89 eV for the minority spin, which add in squares. In these sums the two spins have 0.00 and 0.65 states per eV and atom. With one relaxation time, the current's spin polarisation is 100%, in favour of the minority spin.", "The remaining notes are on the crystal's structure and ground state.", "The ground state's Fermi level lies about 0.2 eV below a gap of about 2.0 eV, with 1 hole between them for every 12 atoms."]}, "run_times": {"this_property": ["r²SCAN single point with band energies, 6 runs (12 atoms, 768 k-points, spin-polarised): from 43 s (bands at 355 k-points) to 80 s (bands at 440 k-points) on 16 vCPUs (Intel Xeon), summing to 6.0 min.", "BoltzTraP2, band interpolation and Boltzmann transport, 3 runs (12 atoms): from 4 s (7 bands, 129 irreducible k-points) to 7 s (8 bands, 880 irreducible k-points) on 4 vCPUs (AMD EPYC), summing to 16 s.", "Together these used 98 vCPU-minutes."]}}